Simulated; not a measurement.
{"formula": "Mn3RhTe8", "space_group": "R-3m", "property": "band gap", "method": {"name": "HSE06, without phonons or spin–orbit coupling", "program": "dft", "known_error": "In our tests HSE06 left no gap in two magnets that are measured to have one of about 1 eV or more."}, "notes": ["The calculation keeps the crystal's symmetry, so it could miss a gap that needs orbitals or charges to order, or atoms to pair.", "The remaining notes are on the crystal's structure and ground state.", "r²SCAN+rVV10 can give a metal moments that are too large, or that the real one lacks, and can choose the wrong order."], "values": {"band_gap_eV": 0.0}, "structure": {"cell": {"a": 7.676, "c": 18.774}, "sites": [["Mn", "9d", 0.5, 0, 0.5], ["Rh", "3b", 0, 0, 0.5], ["Te", "6c", 0, 0, 0.2482], ["Te", "18h", 0.1643, 0.8357, 0.5805]], "relaxed_in": "r²SCAN+rVV10", "starting_structure": "a calculated one from the Alexandria database"}, "ground_state": {"method": "r²SCAN+rVV10", "program": "dft", "energy_above_hull_meV_per_atom": 36, "band_gap_eV": 0.0, "band_gap_with_spin_orbit_eV": 0.0, "magnetic_order": "ferromagnetic"}, "notes_on_the_results": {"notes": ["Neither spin has a gap at the Fermi level in HSE06."]}, "run_times": {"this_property": ["HSE06 single point with band energies (12 atoms, 4×4×4 k-mesh, bands at 6 k-points, spin-polarised): 2.0 min on 16 vCPUs (AMD EPYC).", "HSE06 single point with band energies (12 atoms, 4×4×4 k-mesh, bands at 6 k-points, spin-polarised): 84 s on 32 vCPUs (AMD EPYC).", "PBEsol+U single point, 2 runs (12 atoms, 2×2×2 k-mesh, spin-polarised): 7 to 9 s each on 4 vCPUs (AMD EPYC).", "PBEsol+U search for the lowest filling of the orbitals (12 atoms, 2×2×2 k-mesh, spin-polarised, light settings): 13 s on 4 vCPUs (AMD EPYC).", "Together these used 79 vCPU-minutes."]}}